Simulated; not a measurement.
{"formula": "La4N2Te2Se", "space_group": "C2/m", "property": "Seebeck coefficient against doping and temperature", "of": {"carriers": "holes"}, "method": {"name": "Boltzmann equation at a constant relaxation time, on HSE06's bands with spin–orbit coupling, as our own script fitted them to its levels and r²SCAN's", "program": "The DFT code and BoltzTraP2 26.3.1", "known_error": "In our tests on 16 doped crystals with gaps under 1 eV in r²SCAN, it missed 66 measured coefficients by 20 μV/K in the median, and nine in ten by under 70."}, "notes": ["BoltzTraP2 interpolated the bands from 381 k-points that symmetry leaves distinct, and misses further points near the edges by about 1 meV.", "Each mass is that of one parabolic band with as many holes and the same conductivity or Seebeck coefficient.", "The values without an axis are for grains of all orientations side by side. In so low a symmetry the axes are the conductivity's principal ones, which are found anew at each doping and temperature.", "While one sign of carrier conducts, the coefficient depends on how the relaxation time changes with energy, and not on its length. The second set of values has scattering in proportion to the density of states, which in doped crystals missed measurements by more, nearly always falling short, and sometimes had the wrong sign.", "Doping only moves the Fermi level in the static crystal's bands, which is crude at 10²¹ per cm³. Phonon drag and polarons are left out, and whether the crystal can be so doped or so heated isn't calculated.", "The remaining notes are on the crystal's structure and ground state.", "Without spin–orbit coupling, a narrow gap in r²SCAN+rVV10 of a compound of Sb, Te, Hg or Tl can be too wide as well as too narrow."], "caution": "Some of these results are doubtful; see the notes after them.", "values": {"net_doping_per_cm3": [1e+18, 1e+19, 1e+20, 1e+21], "seebeck_coefficient_microvolt_per_K": {"300 K": [456, 266, 119, 39], "600 K": [585, 389, 211, 77], "900 K": [644, 460, 270, 110]}, "seebeck_coefficient_with_scattering_by_density_of_states_microvolt_per_K": {"300 K": [376, 189, 46, 5], "600 K": [485, 289, 114, 17], "900 K": [548, 358, 171, 35]}, "seebeck_coefficient_by_axis_microvolt_per_K": {"best conducting": {"300 K": [457, 265, 110, 28], "600 K": [567, 371, 189, 56], "900 K": [630, 434, 243, 82]}, "second": {"300 K": [451, 260, 110, 57], "600 K": [568, 372, 193, 108], "900 K": [684, 534, 338, 146]}, "third": {"300 K": [466, 283, 195, 29], "600 K": [674, 478, 295, 64], "900 K": [633, 441, 251, 100]}}, "conductivity_over_relaxation_time_1e18_per_ohm_m_s": {"300 K": [0.048, 0.47, 4.2, 27], "600 K": [0.039, 0.39, 3.6, 25], "900 K": [0.032, 0.31, 3.0, 22]}, "conductivity_over_relaxation_time_by_axis_1e18_per_ohm_m_s": {"best conducting": {"300 K": [0.095, 0.93, 8.2, 37], "600 K": [0.072, 0.71, 6.3, 33], "900 K": [0.052, 0.51, 4.7, 28]}, "second": {"300 K": [0.035, 0.35, 2.9, 31], "600 K": [0.026, 0.26, 2.3, 28], "900 K": [0.024, 0.23, 2.4, 26]}, "third": {"300 K": [0.015, 0.14, 1.4, 14], "600 K": [0.019, 0.19, 2.1, 13], "900 K": [0.02, 0.19, 1.8, 11]}}, "undoped_seebeck_coefficient_microvolt_per_K": {"600 K": 79, "900 K": 17}, "undoped_seebeck_coefficient_with_scattering_by_density_of_states_microvolt_per_K": {"600 K": 550, "900 K": 194}, "undoped_seebeck_coefficient_by_axis_microvolt_per_K": {"best conducting": {"600 K": -791, "900 K": -478}, "second": {"600 K": 1057, "900 K": 757}, "third": {"600 K": 539, "900 K": 431}}, "undoped_conductivity_over_relaxation_time_1e18_per_ohm_m_s": {"600 K": 6.3e-05, "900 K": 0.0054}, "undoped_conductivity_over_relaxation_time_by_axis_1e18_per_ohm_m_s": {"best conducting": {"600 K": 9.1e-05, "900 K": 0.0092}, "second": {"600 K": 6.6e-05, "900 K": 0.0048}, "third": {"600 K": 3.2e-05, "900 K": 0.0023}}, "undoped_carriers_of_each_sign_per_cm3": {"600 K": 870000000000000.0, "900 K": 8.9e+16}, "fermi_level_below_the_valence_band_top_eV": {"300 K": [-0.07, 0.0, 0.09, 0.27], "600 K": [-0.21, -0.09, 0.05, 0.26], "900 K": [-0.38, -0.2, -0.02, 0.23]}, "conductivity_mass_in_electron_masses": {"300 K": [0.58, 0.59, 0.67, 1.0], "600 K": [0.72, 0.73, 0.78, 1.1], "900 K": [0.9, 0.9, 0.95, 1.3]}, "seebeck_mass_in_electron_masses": {"300 K": [0.75, 0.77, 0.96, 1.3], "600 K": [1.0, 1.0, 1.1, 1.3], "900 K": [1.2, 1.2, 1.2, 1.4]}, "highest_power_factor_over_relaxation_time_1e10_W_per_m_K2_s": {"300 K": 7.5, "600 K": 20, "900 K": 30}, "doping_at_that_power_factor_per_cm3": {"300 K": 3e+20, "600 K": 3e+20, "900 K": 5e+20}, "seebeck_coefficient_at_that_power_factor_microvolt_per_K": {"300 K": 79, "600 K": 135, "900 K": 159}, "with_a_coefficient_of_at_least_100_microvolt_per_K": {"highest_power_factor_over_relaxation_time_1e10_W_per_m_K2_s": {"300 K": 6.7}, "doping_at_that_power_factor_per_cm3": {"300 K": 2e+20}, "seebeck_coefficient_at_that_power_factor_microvolt_per_K": {"300 K": 100}}, "gap_of_these_bands_eV": 1.21}, "structure": {"cell": {"a": 16.084, "b": 4.196, "c": 7.754, "beta": 110.34}, "sites": [["La", "4i", 0.2117, 0, 0.155], ["La", "4i", 0.4591, 0, 0.2396], ["N", "4i", 0.3265, 0, 0.0234], ["Te", "4i", 0.1318, 0, 0.5354], ["Se", "2a", 0, 0, 0]], "relaxed_in": "r²SCAN+rVV10", "starting_structure": "a calculated one from the Alexandria database"}, "ground_state": {"method": "r²SCAN+rVV10", "program": "dft", "energy_above_hull_meV_per_atom": 5, "magnetic_order": "none"}, "notes_on_the_results": {"notes": ["The bands are r²SCAN's, corrected by a fit to HSE06's own levels at 43 k-points. Near the edges the fit misses a point that is left out of it by about 4 meV, on average.", "The bands have a gap of 1.21 eV, against a gap of 0.90 eV in r²SCAN with spin–orbit coupling. HSE06 places f bands only roughly, so these results would be unreliable if the narrow f bands of La lay near a band edge, which this calculation doesn't tell.", "Within 0.3 eV of their top, the valence bands have maxima at Γ (one valley) and at a point near k = (0.4, 0, 0.35) (2 valleys, 0.14 eV lower). Here k is in the reciprocal axes of the conventional cell. Valleys with a barrier of under 15 meV between them count as one.", "The undoped crystal's own electrons and holes change the coefficient by 10 μV/K or more up to 10¹⁸ per cm³ at 900 K, and the second set's often at heavier doping and lower temperature too. Those values hang on the gap, and on giving electrons and holes the same relaxation time.", "The undoped values hang on the gap, and the coefficient above all on the assumption that electrons and holes have the same relaxation time. At 600 and 900 K they hold only for a perfect crystal, since a real one's defects can outnumber so few carriers. At 600 K the coefficient can be tens of μV/K off, since the sums count no state over 18 kT from the Fermi level. At 300 K the gap is too wide for the sums to give them.", "The highest power factor is sought among the dopings of 10¹⁷ to 10²¹ per cm³ that give the coefficient the carriers' own sign, and leave the Fermi level within 0.5 eV of the gap. At 300 K its coefficient is under 100 μV/K in size, so the carriers' own conduction of heat would leave a poor thermoelectric."]}, "run_times": {"this_property": ["r²SCAN single point, 2 runs (9 atoms): 9 s (36 k-points) and 20 s (160 k-points) on 4 vCPUs (AMD EPYC).", "r²SCAN single point with band energies (9 atoms, 96 k-points, bands at 178 k-points): 14 s on 16 vCPUs (AMD EPYC).", "r²SCAN single point with band energies (9 atoms, 96 k-points, bands at 29 k-points): 19 s on 4 vCPUs (AMD EPYC).", "r²SCAN+SOC single point with band energies, 6 runs (9 atoms, 80 k-points): from 14 s (bands at 7 k-points) to 75 s (bands at 138 k-points) on 16 vCPUs, summing to 3.8 min.", "Gaussian-process model of a hybrid's correction to the bands, 3 runs: 1 to 2 s each on 4 vCPUs (AMD EPYC), summing to 5 s.", "HSE06+SOC single point with band energies, 2 runs (9 atoms, 16 k-points, light settings): 58 s (bands at 20 k-points) and 2.6 min (bands at 16 k-points) on 16 vCPUs.", "BoltzTraP2, band interpolation and Boltzmann transport (9 atoms, 6 bands, 381 irreducible k-points): 4 s on 4 vCPUs (AMD EPYC).", "BoltzTraP2, band interpolation and search for valleys (9 atoms, 6 bands, 381 irreducible k-points): 4 s on 4 vCPUs (AMD EPYC).", "Together these used 2.1 vCPU-hours."]}}